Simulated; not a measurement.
{"material": "amorphous Ti₀.₉Be₀.₁O₁.₉ on GaN", "family": "amorphous insulators on GaN and silicon carbide", "design": {"channel": "GaN", "host": "Ti", "guest": "Be", "share": 0.1, "nitrogen": 0}, "what": "one periodic stack of amorphous Ti₀.₉Be₀.₁O₁.₉ and GaN(0001), with two interfaces", "formula": "Be4Ga120Ti35H18N120O83", "method": "Quenched from the melt with the learned potential PET-MAD, and partly relaxed in r²SCAN with the channel's inner planes held. The barriers use this stack's line-up, HSE06 edges for the channel, and dielectric-dependent PBE0 edges for the vibrating glass. The channel is two mirrored halves, whose backs are capped with hydrogen and face each other across a gap.", "check_against_measurements": {"summary": "Barriers for holes were compared with 18 photoemission values from three groups, mostly of simple oxides on GaN. A change of insulator within one group's values was 0.63 eV off, against 1.03 eV for predicting no change, but among the metal oxides alone it was hardly better than predicting no change. Barriers for electrons failed the same check (1.6 eV off, no better than no change), and oxynitrides, the interface's own dipole and the other properties are unchecked.", "properties": {"barrier for holes": {"bar": "missed, with an error in a change of 0.63 eV, where 0.5 was allowed and predicting no change gives 1.03", "least_change_taken_as_resolved": "0.65 eV"}}, "failed": {"barrier for electrons": "an error in a change of 1.63 eV, against a bar of 0.50 and 1.60 for predicting no change"}}, "known_limit": "Against 12 measured cases on GaN and SiC, ten of this method's conduction edges were within about 0.8 eV, as often high as low. MgO's was about 3 eV too low, and that of an oxide of Al and Ti 1.5 eV too high. So a change in the barrier for electrons between insulators was no better than predicting none.", "caveats": ["By our own rule, a cell is partly crystallised if its cations' strongest Bragg peak is over half a perfect crystal's. Glassy ones have 0.15 to 0.4 of it, and some lie between.", "The hybrid's gaps of these glasses can miss those of real films by about 2 eV either way. Silica's is 9.9 eV against a measured 8.9 (Afanas'ev and Stesmans, 2000), and MgO's barriers on GaN are 2.3 eV for holes and 0.1 for electrons, against a measured 1.2 and 2.8 (Supardan and colleagues, 2019)."], "against_photoemission": "This very pair wasn't compared. In the check's TiO₂ on GaN, the insulator's conduction edge over the channel's valence edge is 0.53 eV above one group's measured value, and the barrier for holes is 0.34 eV above one group's measured value. This design may miss by another amount.", "quench_ps": 14.4, "partly_crystallised": false, "strongest_bragg_peak_of_the_cations": 0.206, "barriers_ev": {"electrons": 0.919, "holes": 0.67}, "r2scan_gap_at_one_k_point_ev": 2.282, "largest_force_left_ev_angstrom": 0.056, "structure_from_learned_potential": {"lattice_angstrom": [[9.567, 5.524, 0.0], [-9.567, 5.524, 0.0], [0.0, 0.0, 46.157]], "sites_fractional": [["Ga", 0.0026, 0.5051, 0.6084], ["Ga", 0.1653, 0.8347, 0.6064], ["Ga", 0.0011, 0.0008, 0.6089], ["Ga", 0.1667, 0.331, 0.605], ["Ga", 0.3321, 0.6642, 0.6085], ["Ga", 0.333, 0.1647, 0.6063], ["Ga", 0.5016, 0.5008, 0.6044], ["Ga", 0.6647, 0.8349, 0.6097], ["Ga", 0.4986, 0.0002, 0.6078], ["Ga", 0.6712, 0.3393, 0.6106], ["Ga", 0.8306, 0.6684, 0.6074], ["Ga", 0.8368, 0.1727, 0.608], ["N", 0.1685, 0.6688, 0.5943], ["N", 0.3343, 1.0, 0.5931], ["N", 0.1661, 0.1628, 0.5923], ["N", 0.3332, 0.5006, 0.5932], ["N", 0.4987, 0.8326, 0.5943], ["N", 0.5031, 0.3306, 0.5936], ["N", 0.6655, 0.6717, 0.5933], ["N", 0.8332, 0.0022, 0.5956], ["N", 0.6673, 0.1699, 0.5956], ["N", 0.8346, 0.5027, 0.5942], ["N", 0.9962, 0.8334, 0.5937], ["N", 0.0024, 0.3383, 0.5932], ["Ga", 0.1669, 0.6666, 0.5518], ["Ga", 0.3338, 0.0, 0.5513], ["Ga", 0.1663, 0.1653, 0.5509], ["Ga", 0.3332, 0.5006, 0.5511], ["Ga", 0.5, 0.833, 0.5521], ["Ga", 0.501, 0.3322, 0.5515], ["Ga", 0.6671, 0.6684, 0.5514], ["Ga", 0.8333, 0.0, 0.5525], ["Ga", 0.6667, 0.1676, 0.5525], ["Ga", 0.8332, 0.5, 0.552], ["Ga", 0.9991, 0.8335, 0.5516], ["Ga", 1.0, 0.3342, 0.5514], ["N", 0.0, 0.5, 0.5377], ["N", 0.1667, 0.8333, 0.5377], ["N", 0.0, 0.0, 0.5377], ["N", 0.1667, 0.3333, 0.5377], ["N", 0.3333, 0.6667, 0.5377], ["N", 0.3333, 0.1667, 0.5377], ["N", 0.5, 0.5, 0.5377], ["N", 0.6667, 0.8333, 0.5377], ["N", 0.5, 0.0, 0.5377], ["N", 0.6667, 0.3333, 0.5377], ["N", 0.8333, 0.6667, 0.5377], ["N", 0.8333, 0.1667, 0.5377], ["Ga", 0.0, 0.5, 0.4953], ["Ga", 0.1667, 0.8333, 0.4953], ["Ga", 0.0, 0.0, 0.4953], ["Ga", 0.1667, 0.3333, 0.4953], ["Ga", 0.3333, 0.6667, 0.4953], ["Ga", 0.3333, 0.1667, 0.4953], ["Ga", 0.5, 0.5, 0.4953], ["Ga", 0.6667, 0.8333, 0.4953], ["Ga", 0.5, 0.0, 0.4953], ["Ga", 0.6667, 0.3333, 0.4953], ["Ga", 0.8333, 0.6667, 0.4953], ["Ga", 0.8333, 0.1667, 0.4953], ["N", 0.1667, 0.6667, 0.4815], ["N", 0.3333, 1.0, 0.4815], ["N", 0.1667, 0.1667, 0.4815], ["N", 0.3333, 0.5, 0.4815], ["N", 0.5, 0.8333, 0.4815], ["N", 0.5, 0.3333, 0.4815], ["N", 0.6667, 0.6667, 0.4815], ["N", 0.8333, 1.0, 0.4815], ["N", 0.6667, 0.1667, 0.4815], ["N", 0.8333, 0.5, 0.4815], ["N", 0.0, 0.8333, 0.4815], ["N", 1.0, 0.3333, 0.4815], ["Ga", 0.1667, 0.6667, 0.4391], ["Ga", 0.3333, 1.0, 0.4391], ["Ga", 0.1667, 0.1667, 0.4391], ["Ga", 0.3333, 0.5, 0.4391], ["Ga", 0.5, 0.8333, 0.4391], ["Ga", 0.5, 0.3333, 0.4391], ["Ga", 0.6667, 0.6667, 0.4391], ["Ga", 0.8333, 1.0, 0.4391], ["Ga", 0.6667, 0.1667, 0.4391], ["Ga", 0.8333, 0.5, 0.4391], ["Ga", 0.0, 0.8333, 0.4391], ["Ga", 1.0, 0.3333, 0.4391], ["N", 0.0, 0.5, 0.4252], ["N", 0.1667, 0.8333, 0.4252], ["N", 0.0, 0.0, 0.4252], ["N", 0.1667, 0.3333, 0.4252], ["N", 0.3333, 0.6667, 0.4252], ["N", 0.3333, 0.1667, 0.4252], ["N", 0.5, 0.5, 0.4252], ["N", 0.6667, 0.8333, 0.4252], ["N", 0.5, 0.0, 0.4252], ["N", 0.6667, 0.3333, 0.4252], ["N", 0.8333, 0.6667, 0.4252], ["N", 0.8333, 0.1667, 0.4252], ["Ga", 0.0, 0.5, 0.3828], ["Ga", 0.1667, 0.8333, 0.3828], ["Ga", 0.0, 0.0, 0.3828], ["Ga", 0.1667, 0.3333, 0.3828], ["Ga", 0.3333, 0.6667, 0.3828], ["Ga", 0.3333, 0.1667, 0.3828], ["Ga", 0.5, 0.5, 0.3828], ["Ga", 0.6667, 0.8333, 0.3828], ["Ga", 0.5, 0.0, 0.3828], ["Ga", 0.6667, 0.3333, 0.3828], ["Ga", 0.8333, 0.6667, 0.3828], ["Ga", 0.8333, 0.1667, 0.3828], ["N", 0.1667, 0.6667, 0.3689], ["N", 0.3333, 1.0, 0.3689], ["N", 0.1667, 0.1667, 0.3689], ["N", 0.3333, 0.5, 0.3689], ["N", 0.5, 0.8333, 0.3689], ["N", 0.5, 0.3333, 0.3689], ["N", 0.6667, 0.6667, 0.3689], ["N", 0.8333, 1.0, 0.3689], ["N", 0.6667, 0.1667, 0.3689], ["N", 0.8333, 0.5, 0.3689], ["N", 0.0, 0.8333, 0.3689], ["N", 1.0, 0.3333, 0.3689], ["H", 0.3333, 1.0, 0.3468], ["H", 0.1667, 0.1667, 0.3468], ["H", 0.3333, 0.5, 0.3468], ["H", 0.5, 0.8333, 0.3468], ["H", 0.6667, 0.6667, 0.3468], ["H", 0.6667, 0.1667, 0.3468], ["H", 0.8333, 0.5, 0.3468], ["H", 0.0, 0.8333, 0.3468], ["H", 1.0, 0.3333, 0.3468], ["Ga", 0.9972, 0.5002, 0.9998], ["Ga", 0.1532, 0.8276, 0.0009], ["Ga", 0.9998, 0.0043, 0.9999], ["Ga", 0.1671, 0.3333, 0.0008], ["Ga", 0.3309, 0.6665, 0.9982], ["Ga", 0.3294, 0.164, 0.0004], ["Ga", 0.4987, 0.501, 0.0027], ["Ga", 0.6651, 0.8356, 0.0006], ["Ga", 0.4986, 0.0038, 0.9991], ["Ga", 0.6637, 0.3362, 0.0023], ["Ga", 0.8269, 0.6658, 0.0015], ["Ga", 0.8301, 0.1667, 0.0008], ["N", 0.1649, 0.6652, 0.0131], ["N", 0.327, 0.9942, 0.013], ["N", 0.167, 0.1679, 0.0148], ["N", 0.3318, 0.5027, 0.0142], ["N", 0.4956, 0.8348, 0.0127], ["N", 0.495, 0.3311, 0.0146], ["N", 0.6631, 0.6698, 0.015], ["N", 0.8324, 0.0024, 0.014], ["N", 0.6634, 0.1679, 0.0146], ["N", 0.8328, 0.5022, 0.0151], ["N", 0.9917, 0.8354, 0.0149], ["N", 0.9992, 0.333, 0.0134], ["Ga", 0.1669, 0.6662, 0.0558], ["Ga", 0.3328, 0.9991, 0.0558], ["Ga", 0.1668, 0.1667, 0.0565], ["Ga", 0.3329, 0.5007, 0.0564], ["Ga", 0.499, 0.8333, 0.0556], ["Ga", 0.499, 0.3326, 0.0568], ["Ga", 0.6668, 0.6677, 0.0568], ["Ga", 0.8338, 0.0004, 0.0562], ["Ga", 0.6662, 0.1664, 0.0566], ["Ga", 0.834, 0.5006, 0.0568], ["Ga", 0.999, 0.8341, 0.0566], ["Ga", 0.0, 0.3333, 0.0561], ["N", 0.0, 0.5, 0.0701], ["N", 0.1667, 0.8333, 0.0701], ["N", 0.0, 0.0, 0.0701], ["N", 0.1667, 0.3333, 0.0701], ["N", 0.3333, 0.6667, 0.0701], ["N", 0.3333, 0.1667, 0.0701], ["N", 0.5, 0.5, 0.0701], ["N", 0.6667, 0.8333, 0.0701], ["N", 0.5, 0.0, 0.0701], ["N", 0.6667, 0.3333, 0.0701], ["N", 0.8333, 0.6667, 0.0701], ["N", 0.8333, 0.1667, 0.0701], ["Ga", 0.0, 0.5, 0.1125], ["Ga", 0.1667, 0.8333, 0.1125], ["Ga", 0.0, 0.0, 0.1125], ["Ga", 0.1667, 0.3333, 0.1125], ["Ga", 0.3333, 0.6667, 0.1125], ["Ga", 0.3333, 0.1667, 0.1125], ["Ga", 0.5, 0.5, 0.1125], ["Ga", 0.6667, 0.8333, 0.1125], ["Ga", 0.5, 0.0, 0.1125], ["Ga", 0.6667, 0.3333, 0.1125], ["Ga", 0.8333, 0.6667, 0.1125], ["Ga", 0.8333, 0.1667, 0.1125], ["N", 0.1667, 0.6667, 0.1264], ["N", 0.3333, 1.0, 0.1264], ["N", 0.1667, 0.1667, 0.1264], ["N", 0.3333, 0.5, 0.1264], ["N", 0.5, 0.8333, 0.1264], ["N", 0.5, 0.3333, 0.1264], ["N", 0.6667, 0.6667, 0.1264], ["N", 0.8333, 1.0, 0.1264], ["N", 0.6667, 0.1667, 0.1264], ["N", 0.8333, 0.5, 0.1264], ["N", 0.0, 0.8333, 0.1264], ["N", 1.0, 0.3333, 0.1264], ["Ga", 0.1667, 0.6667, 0.1688], ["Ga", 0.3333, 1.0, 0.1688], ["Ga", 0.1667, 0.1667, 0.1688], ["Ga", 0.3333, 0.5, 0.1688], ["Ga", 0.5, 0.8333, 0.1688], ["Ga", 0.5, 0.3333, 0.1688], ["Ga", 0.6667, 0.6667, 0.1688], ["Ga", 0.8333, 1.0, 0.1688], ["Ga", 0.6667, 0.1667, 0.1688], ["Ga", 0.8333, 0.5, 0.1688], ["Ga", 0.0, 0.8333, 0.1688], ["Ga", 1.0, 0.3333, 0.1688], ["N", 0.0, 0.5, 0.1827], ["N", 0.1667, 0.8333, 0.1827], ["N", 0.0, 0.0, 0.1827], ["N", 0.1667, 0.3333, 0.1827], ["N", 0.3333, 0.6667, 0.1827], ["N", 0.3333, 0.1667, 0.1827], ["N", 0.5, 0.5, 0.1827], ["N", 0.6667, 0.8333, 0.1827], ["N", 0.5, 0.0, 0.1827], ["N", 0.6667, 0.3333, 0.1827], ["N", 0.8333, 0.6667, 0.1827], ["N", 0.8333, 0.1667, 0.1827], ["Ga", 0.0, 0.5, 0.2251], ["Ga", 0.1667, 0.8333, 0.2251], ["Ga", 0.0, 0.0, 0.2251], ["Ga", 0.1667, 0.3333, 0.2251], ["Ga", 0.3333, 0.6667, 0.2251], ["Ga", 0.3333, 0.1667, 0.2251], ["Ga", 0.5, 0.5, 0.2251], ["Ga", 0.6667, 0.8333, 0.2251], ["Ga", 0.5, 0.0, 0.2251], ["Ga", 0.6667, 0.3333, 0.2251], ["Ga", 0.8333, 0.6667, 0.2251], ["Ga", 0.8333, 0.1667, 0.2251], ["N", 0.1667, 0.6667, 0.2389], ["N", 0.3333, 1.0, 0.2389], ["N", 0.1667, 0.1667, 0.2389], ["N", 0.3333, 0.5, 0.2389], ["N", 0.5, 0.8333, 0.2389], ["N", 0.5, 0.3333, 0.2389], ["N", 0.6667, 0.6667, 0.2389], ["N", 0.8333, 1.0, 0.2389], ["N", 0.6667, 0.1667, 0.2389], ["N", 0.8333, 0.5, 0.2389], ["N", 0.0, 0.8333, 0.2389], ["N", 1.0, 0.3333, 0.2389], ["H", 0.3333, 1.0, 0.261], ["H", 0.1667, 0.1667, 0.261], ["H", 0.3333, 0.5, 0.261], ["H", 0.5, 0.8333, 0.261], ["H", 0.6667, 0.6667, 0.261], ["H", 0.6667, 0.1667, 0.261], ["H", 0.8333, 0.5, 0.261], ["H", 0.0, 0.8333, 0.261], ["H", 1.0, 0.3333, 0.261], ["O", 0.1346, 0.0216, 0.7474], ["O", 0.8327, 0.3725, 0.7069], ["Ti", 0.0541, 0.8987, 0.8891], ["O", 0.7808, 0.0183, 0.906], ["O", 0.0871, 0.3787, 0.8031], ["Ti", 0.875, 0.3691, 0.6685], ["Ti", 0.9966, 0.8736, 0.7669], ["O", 0.5786, 0.0761, 0.8113], ["O", 0.9555, 0.0091, 0.7862], ["O", 0.6165, 0.6422, 0.6943], ["Ti", 0.9225, 0.2335, 0.8907], ["O", 0.1954, 0.9326, 0.7007], ["O", 0.2853, 0.8649, 0.9294], ["O", 0.6085, 0.7549, 0.8692], ["Ti", 0.1816, 0.192, 0.7333], ["Ti", 0.3565, 0.7311, 0.9188], ["Be", 0.2404, 0.4994, 0.8063], ["Ti", 0.9375, 0.4889, 0.8059], ["O", 0.0256, 0.0436, 0.961], ["O", 0.8723, 0.2197, 0.6472], ["O", 0.3377, 0.662, 0.649], ["O", 0.1796, 0.0416, 0.9116], ["O", 0.2128, 0.2307, 0.785], ["O", 0.3414, 0.3302, 0.9186], ["O", 0.6442, 0.8423, 0.6499], ["O", 0.3064, 0.1013, 0.8235], ["Ti", 0.677, 0.526, 0.6708], ["O", 0.3336, 0.8232, 0.7498], ["Ti", 0.8105, 0.3348, 0.9456], ["O", 0.2371, 0.6843, 0.8877], ["O", 0.9385, 0.4712, 0.7666], ["O", 0.9964, 0.7552, 0.916], ["Ti", 0.4659, 0.8373, 0.6674], ["O", 0.5773, 0.8793, 0.7722], ["Ti", 0.3529, 0.334, 0.6646], ["O", 0.1707, 0.1784, 0.6922], ["O", 0.3304, 0.6006, 0.7829], ["O", 0.7999, 0.1714, 0.9605], ["O", 0.0844, 0.5981, 0.7121], ["O", 0.3034, 0.7699, 0.6914], ["O", 0.5273, 0.373, 0.7953], ["Ti", 0.7578, 0.9174, 0.7886], ["O", 0.518, 0.8842, 0.9137], ["Ti", 0.424, 0.7067, 0.7549], ["Ti", 0.0232, 0.202, 0.6713], ["Ti", 0.3904, 0.0604, 0.9348], ["O", 0.736, 0.5294, 0.7524], ["O", 0.4092, 0.0914, 0.7701], ["O", 0.5165, 0.5081, 0.9624], ["O", 0.7872, 0.7659, 0.7724], ["Ti", 0.3632, 0.4844, 0.9414], ["O", 0.3942, 0.5878, 0.9094], ["O", 0.8154, 0.297, 0.9082], ["Ti", 0.4366, 0.4974, 0.7161], ["Ti", 0.192, 0.793, 0.722], ["O", 0.0055, 0.5188, 0.6486], ["O", 0.5486, 0.6273, 0.7459], ["O", 0.3198, 0.466, 0.6835], ["Ti", 0.7601, 0.9277, 0.8687], ["O", 0.3552, 0.341, 0.7389], ["O", 0.0135, 0.7397, 0.7425], ["O", 0.4955, 0.4395, 0.8632], ["O", 0.672, 0.8699, 0.9613], ["Ti", 0.0379, 0.2173, 0.7826], ["Ti", 0.216, 0.5666, 0.6885], ["Be", 0.1327, 0.7979, 0.9345], ["Ti", 0.4537, 0.9627, 0.7829], ["O", 0.4873, 0.3767, 0.6924], ["O", 0.1752, 0.3019, 0.6436], ["O", 0.312, 0.5454, 0.8384], ["O", 0.5204, 0.0386, 0.9585], ["O", 0.3209, 0.1574, 0.6473], ["O", 0.1483, 0.8693, 0.862], ["O", 0.8218, 0.3298, 0.8243], ["Ti", 0.7353, 0.8843, 0.6878], ["O", 0.7108, 0.3739, 0.6513], ["O", 0.0525, 0.2385, 0.7438], ["O", 0.3288, 0.6401, 0.9578], ["O", 0.9679, 0.4706, 0.9602], ["O", 0.5944, 0.6309, 0.8147], ["O", 0.8215, 0.5637, 0.8091], ["Ti", 0.4943, 0.3528, 0.8974], ["O", 0.0713, 0.849, 0.799], ["O", 0.7288, 0.9309, 0.8257], ["O", 0.0146, 0.014, 0.6493], ["O", 0.6378, 0.4771, 0.9163], ["Ti", 0.5032, 0.5938, 0.8479], ["O", 0.6711, 0.3624, 0.9621], ["Ti", 0.6772, 0.5515, 0.7899], ["O", 0.8662, 0.0668, 0.689], ["Ti", 0.3686, 0.2099, 0.7909], ["O", 0.8361, 0.8536, 0.7182], ["O", 0.0496, 0.3952, 0.8736], ["O", 0.2032, 0.3382, 0.9613], ["Ti", 0.1503, 0.1677, 0.9359], ["O", 0.5021, 0.4664, 0.6432], ["O", 0.3304, 0.8592, 0.8103], ["Ti", 0.8981, 0.5218, 0.7318], ["Ti", 0.7329, 0.6744, 0.7285], ["O", 0.3208, 0.1377, 0.9604], ["O", 0.0731, 0.7756, 0.9647], ["O", 0.5812, 0.8786, 0.7009], ["Ti", 0.1663, 0.9995, 0.6665], ["O", 0.32, 0.5871, 0.7234], ["O", 0.9119, 0.9112, 0.8719], ["O", 0.794, 0.6426, 0.9617], ["O", 0.054, 0.3706, 0.6859], ["Be", 0.6572, 0.5049, 0.9495], ["Ti", 0.1704, 0.561, 0.8586], ["Ti", 0.2111, 0.912, 0.8248], ["O", 0.8287, 0.1284, 0.7869], ["Be", 0.9323, 0.7204, 0.9473], ["O", 0.8035, 0.5864, 0.7017], ["Ti", 0.7546, 0.1452, 0.821], ["Ti", 0.6681, 0.9911, 0.9378], ["O", 0.829, 0.1288, 0.858], ["O", 0.4848, 0.9812, 0.6476], ["O", 0.4811, 0.1777, 0.9057], ["O", 0.0868, 0.6061, 0.8303], ["O", 0.1566, 0.8659, 0.6448], ["O", 0.0467, 0.2065, 0.9119], ["O", 0.7879, 0.657, 0.6461]]}, "structure_after_r2scan": {"lattice_angstrom": [[9.567, 5.524, 0.0], [-9.567, 5.524, 0.0], [0.0, 0.0, 46.157]], "sites_fractional": [["Ga", 0.0043, 0.5046, 0.6081], ["Ga", 0.1674, 0.8343, 0.6063], ["Ga", 0.0038, 0.0005, 0.6089], ["Ga", 0.1691, 0.3303, 0.6052], ["Ga", 0.3351, 0.6641, 0.6086], ["Ga", 0.3351, 0.1642, 0.6061], ["Ga", 0.5035, 0.5003, 0.6046], ["Ga", 0.6676, 0.8346, 0.6095], ["Ga", 0.5007, 0.9994, 0.6079], ["Ga", 0.6734, 0.3387, 0.6105], ["Ga", 0.8325, 0.6676, 0.6074], ["Ga", 0.8393, 0.1726, 0.6081], ["N", 0.1712, 0.6687, 0.5943], ["N", 0.3366, 0.9997, 0.5931], ["N", 0.1682, 0.1624, 0.5923], ["N", 0.3353, 0.5, 0.5933], ["N", 0.5014, 0.8324, 0.5943], ["N", 0.5051, 0.3305, 0.5936], ["N", 0.6674, 0.671, 0.5934], ["N", 0.8359, 0.0024, 0.5957], ["N", 0.6695, 0.1695, 0.5957], ["N", 0.8361, 0.5022, 0.594], ["N", 0.9984, 0.833, 0.5937], ["N", 0.0048, 0.338, 0.5933], ["Ga", 0.1673, 0.6667, 0.5519], ["Ga", 0.334, 0.0001, 0.5513], ["Ga", 0.1665, 0.1654, 0.551], ["Ga", 0.3334, 0.5005, 0.5512], ["Ga", 0.5003, 0.8329, 0.5521], ["Ga", 0.5012, 0.3322, 0.5515], ["Ga", 0.6673, 0.6683, 0.5514], ["Ga", 0.8337, 0.0001, 0.5526], ["Ga", 0.6669, 0.1676, 0.5526], ["Ga", 0.8333, 0.5, 0.552], ["Ga", 0.9993, 0.8335, 0.5517], ["Ga", 0.0004, 0.3342, 0.5515], ["N", 0.0, 0.5, 0.5377], ["N", 0.1667, 0.8333, 0.5377], ["N", 0.0, 0.0, 0.5377], ["N", 0.1667, 0.3333, 0.5377], ["N", 0.3333, 0.6667, 0.5377], ["N", 0.3333, 0.1667, 0.5377], ["N", 0.5, 0.5, 0.5377], ["N", 0.6667, 0.8333, 0.5377], ["N", 0.5, 0.0, 0.5377], ["N", 0.6667, 0.3333, 0.5377], ["N", 0.8333, 0.6667, 0.5377], ["N", 0.8333, 0.1667, 0.5377], ["Ga", 0.0, 0.5, 0.4953], ["Ga", 0.1667, 0.8333, 0.4953], ["Ga", 0.0, 0.0, 0.4953], ["Ga", 0.1667, 0.3333, 0.4953], ["Ga", 0.3333, 0.6667, 0.4953], ["Ga", 0.3333, 0.1667, 0.4953], ["Ga", 0.5, 0.5, 0.4953], ["Ga", 0.6667, 0.8333, 0.4953], ["Ga", 0.5, 0.0, 0.4953], ["Ga", 0.6667, 0.3333, 0.4953], ["Ga", 0.8333, 0.6667, 0.4953], ["Ga", 0.8333, 0.1667, 0.4953], ["N", 0.1667, 0.6667, 0.4815], ["N", 0.3333, 1.0, 0.4815], ["N", 0.1667, 0.1667, 0.4815], ["N", 0.3333, 0.5, 0.4815], ["N", 0.5, 0.8333, 0.4815], ["N", 0.5, 0.3333, 0.4815], ["N", 0.6667, 0.6667, 0.4815], ["N", 0.8333, 1.0, 0.4815], ["N", 0.6667, 0.1667, 0.4815], ["N", 0.8333, 0.5, 0.4815], ["N", 0.0, 0.8333, 0.4815], ["N", 1.0, 0.3333, 0.4815], ["Ga", 0.1667, 0.6667, 0.4391], ["Ga", 0.3333, 1.0, 0.4391], ["Ga", 0.1667, 0.1667, 0.4391], ["Ga", 0.3333, 0.5, 0.4391], ["Ga", 0.5, 0.8333, 0.4391], ["Ga", 0.5, 0.3333, 0.4391], ["Ga", 0.6667, 0.6667, 0.4391], ["Ga", 0.8333, 1.0, 0.4391], ["Ga", 0.6667, 0.1667, 0.4391], ["Ga", 0.8333, 0.5, 0.4391], ["Ga", 0.0, 0.8333, 0.4391], ["Ga", 1.0, 0.3333, 0.4391], ["N", 0.0, 0.5, 0.4252], ["N", 0.1667, 0.8333, 0.4252], ["N", 0.0, 0.0, 0.4252], ["N", 0.1667, 0.3333, 0.4252], ["N", 0.3333, 0.6667, 0.4252], ["N", 0.3333, 0.1667, 0.4252], ["N", 0.5, 0.5, 0.4252], ["N", 0.6667, 0.8333, 0.4252], ["N", 0.5, 0.0, 0.4252], ["N", 0.6667, 0.3333, 0.4252], ["N", 0.8333, 0.6667, 0.4252], ["N", 0.8333, 0.1667, 0.4252], ["Ga", 0.0, 0.5, 0.3828], ["Ga", 0.1667, 0.8333, 0.3828], ["Ga", 0.0, 0.0, 0.3828], ["Ga", 0.1667, 0.3333, 0.3828], ["Ga", 0.3333, 0.6667, 0.3828], ["Ga", 0.3333, 0.1667, 0.3828], ["Ga", 0.5, 0.5, 0.3828], ["Ga", 0.6667, 0.8333, 0.3828], ["Ga", 0.5, 0.0, 0.3828], ["Ga", 0.6667, 0.3333, 0.3828], ["Ga", 0.8333, 0.6667, 0.3828], ["Ga", 0.8333, 0.1667, 0.3828], ["N", 0.1667, 0.6667, 0.3689], ["N", 0.3333, 1.0, 0.3689], ["N", 0.1667, 0.1667, 0.3689], ["N", 0.3333, 0.5, 0.3689], ["N", 0.5, 0.8333, 0.3689], ["N", 0.5, 0.3333, 0.3689], ["N", 0.6667, 0.6667, 0.3689], ["N", 0.8333, 1.0, 0.3689], ["N", 0.6667, 0.1667, 0.3689], ["N", 0.8333, 0.5, 0.3689], ["N", 0.0, 0.8333, 0.3689], ["N", 1.0, 0.3333, 0.3689], ["H", 0.3333, 1.0, 0.3468], ["H", 0.1667, 0.1667, 0.3468], ["H", 0.3333, 0.5, 0.3468], ["H", 0.5, 0.8333, 0.3468], ["H", 0.6667, 0.6667, 0.3468], ["H", 0.6667, 0.1667, 0.3468], ["H", 0.8333, 0.5, 0.3468], ["H", 0.0, 0.8333, 0.3468], ["H", 1.0, 0.3333, 0.3468], ["Ga", 0.9978, 0.4988, 0.9997], ["Ga", 0.1541, 0.8263, 0.0009], ["Ga", 0.0008, 0.003, 0.9999], ["Ga", 0.1682, 0.3319, 0.0004], ["Ga", 0.3317, 0.6648, 0.998], ["Ga", 0.3303, 0.1626, 0.0002], ["Ga", 0.4998, 0.5001, 0.0023], ["Ga", 0.6655, 0.8343, 0.0002], ["Ga", 0.4994, 0.0027, 0.9988], ["Ga", 0.6649, 0.3354, 0.0017], ["Ga", 0.8282, 0.665, 0.001], ["Ga", 0.8304, 0.1652, 0.0007], ["N", 0.1658, 0.6637, 0.0131], ["N", 0.328, 0.9932, 0.013], ["N", 0.168, 0.1669, 0.0147], ["N", 0.3328, 0.5013, 0.0141], ["N", 0.4965, 0.8338, 0.0126], ["N", 0.4963, 0.3303, 0.0144], ["N", 0.6642, 0.6688, 0.0148], ["N", 0.8328, 0.0011, 0.0138], ["N", 0.6642, 0.1673, 0.0144], ["N", 0.8338, 0.5013, 0.0149], ["N", 0.9926, 0.8341, 0.0149], ["N", 1.0, 0.3315, 0.0133], ["Ga", 0.167, 0.666, 0.0558], ["Ga", 0.3329, 0.9989, 0.0558], ["Ga", 0.1669, 0.1667, 0.0564], ["Ga", 0.333, 0.5005, 0.0562], ["Ga", 0.499, 0.8333, 0.0555], ["Ga", 0.4992, 0.3325, 0.0566], ["Ga", 0.6669, 0.6676, 0.0567], ["Ga", 0.8337, 0.0002, 0.0561], ["Ga", 0.6661, 0.1665, 0.0564], ["Ga", 0.834, 0.5006, 0.0566], ["Ga", 0.9988, 0.8338, 0.0565], ["Ga", 0.0002, 0.3331, 0.0559], ["N", 0.0, 0.5, 0.0701], ["N", 0.1667, 0.8333, 0.0701], ["N", 0.0, 0.0, 0.0701], ["N", 0.1667, 0.3333, 0.0701], ["N", 0.3333, 0.6667, 0.0701], ["N", 0.3333, 0.1667, 0.0701], ["N", 0.5, 0.5, 0.0701], ["N", 0.6667, 0.8333, 0.0701], ["N", 0.5, 0.0, 0.0701], ["N", 0.6667, 0.3333, 0.0701], ["N", 0.8333, 0.6667, 0.0701], ["N", 0.8333, 0.1667, 0.0701], ["Ga", 0.0, 0.5, 0.1125], ["Ga", 0.1667, 0.8333, 0.1125], ["Ga", 0.0, 0.0, 0.1125], ["Ga", 0.1667, 0.3333, 0.1125], ["Ga", 0.3333, 0.6667, 0.1125], ["Ga", 0.3333, 0.1667, 0.1125], ["Ga", 0.5, 0.5, 0.1125], ["Ga", 0.6667, 0.8333, 0.1125], ["Ga", 0.5, 0.0, 0.1125], ["Ga", 0.6667, 0.3333, 0.1125], ["Ga", 0.8333, 0.6667, 0.1125], ["Ga", 0.8333, 0.1667, 0.1125], ["N", 0.1667, 0.6667, 0.1264], ["N", 0.3333, 1.0, 0.1264], ["N", 0.1667, 0.1667, 0.1264], ["N", 0.3333, 0.5, 0.1264], ["N", 0.5, 0.8333, 0.1264], ["N", 0.5, 0.3333, 0.1264], ["N", 0.6667, 0.6667, 0.1264], ["N", 0.8333, 1.0, 0.1264], ["N", 0.6667, 0.1667, 0.1264], ["N", 0.8333, 0.5, 0.1264], ["N", 0.0, 0.8333, 0.1264], ["N", 1.0, 0.3333, 0.1264], ["Ga", 0.1667, 0.6667, 0.1688], ["Ga", 0.3333, 1.0, 0.1688], ["Ga", 0.1667, 0.1667, 0.1688], ["Ga", 0.3333, 0.5, 0.1688], ["Ga", 0.5, 0.8333, 0.1688], ["Ga", 0.5, 0.3333, 0.1688], ["Ga", 0.6667, 0.6667, 0.1688], ["Ga", 0.8333, 1.0, 0.1688], ["Ga", 0.6667, 0.1667, 0.1688], ["Ga", 0.8333, 0.5, 0.1688], ["Ga", 0.0, 0.8333, 0.1688], ["Ga", 1.0, 0.3333, 0.1688], ["N", 0.0, 0.5, 0.1827], ["N", 0.1667, 0.8333, 0.1827], ["N", 0.0, 0.0, 0.1827], ["N", 0.1667, 0.3333, 0.1827], ["N", 0.3333, 0.6667, 0.1827], ["N", 0.3333, 0.1667, 0.1827], ["N", 0.5, 0.5, 0.1827], ["N", 0.6667, 0.8333, 0.1827], ["N", 0.5, 0.0, 0.1827], ["N", 0.6667, 0.3333, 0.1827], ["N", 0.8333, 0.6667, 0.1827], ["N", 0.8333, 0.1667, 0.1827], ["Ga", 0.0, 0.5, 0.2251], ["Ga", 0.1667, 0.8333, 0.2251], ["Ga", 0.0, 0.0, 0.2251], ["Ga", 0.1667, 0.3333, 0.2251], ["Ga", 0.3333, 0.6667, 0.2251], ["Ga", 0.3333, 0.1667, 0.2251], ["Ga", 0.5, 0.5, 0.2251], ["Ga", 0.6667, 0.8333, 0.2251], ["Ga", 0.5, 0.0, 0.2251], ["Ga", 0.6667, 0.3333, 0.2251], ["Ga", 0.8333, 0.6667, 0.2251], ["Ga", 0.8333, 0.1667, 0.2251], ["N", 0.1667, 0.6667, 0.2389], ["N", 0.3333, 1.0, 0.2389], ["N", 0.1667, 0.1667, 0.2389], ["N", 0.3333, 0.5, 0.2389], ["N", 0.5, 0.8333, 0.2389], ["N", 0.5, 0.3333, 0.2389], ["N", 0.6667, 0.6667, 0.2389], ["N", 0.8333, 1.0, 0.2389], ["N", 0.6667, 0.1667, 0.2389], ["N", 0.8333, 0.5, 0.2389], ["N", 0.0, 0.8333, 0.2389], ["N", 1.0, 0.3333, 0.2389], ["H", 0.3333, 1.0, 0.261], ["H", 0.1667, 0.1667, 0.261], ["H", 0.3333, 0.5, 0.261], ["H", 0.5, 0.8333, 0.261], ["H", 0.6667, 0.6667, 0.261], ["H", 0.6667, 0.1667, 0.261], ["H", 0.8333, 0.5, 0.261], ["H", 0.0, 0.8333, 0.261], ["H", 1.0, 0.3333, 0.261], ["O", 0.1499, 0.0204, 0.7479], ["O", 0.8411, 0.3722, 0.7069], ["Ti", 0.0621, 0.8919, 0.8891], ["O", 0.7838, 0.0124, 0.9059], ["O", 0.0982, 0.3807, 0.8025], ["Ti", 0.8796, 0.3678, 0.6682], ["Ti", 0.0092, 0.8731, 0.7674], ["O", 0.5876, 0.0712, 0.8118], ["O", 0.9656, 0.0092, 0.7849], ["O", 0.622, 0.6368, 0.6945], ["Ti", 0.9285, 0.2263, 0.8907], ["O", 0.2036, 0.9324, 0.7006], ["O", 0.2875, 0.859, 0.9297], ["O", 0.6162, 0.7489, 0.8696], ["Ti", 0.1935, 0.1893, 0.7333], ["Ti", 0.3581, 0.7259, 0.9189], ["Be", 0.2509, 0.5015, 0.8064], ["Ti", 0.9494, 0.4851, 0.8057], ["O", 0.028, 0.0367, 0.961], ["O", 0.8769, 0.2183, 0.6472], ["O", 0.3465, 0.6605, 0.6489], ["O", 0.1863, 0.0342, 0.9121], ["O", 0.2236, 0.2293, 0.7854], ["O", 0.3449, 0.3255, 0.9184], ["O", 0.6519, 0.8423, 0.6499], ["O", 0.3204, 0.1043, 0.8243], ["Ti", 0.6836, 0.5243, 0.6706], ["O", 0.3456, 0.8249, 0.7496], ["Ti", 0.8134, 0.3306, 0.9453], ["O", 0.2343, 0.6744, 0.8885], ["O", 0.9491, 0.4703, 0.7663], ["O", 1.0, 0.747, 0.9158], ["Ti", 0.4734, 0.8347, 0.6673], ["O", 0.5885, 0.8812, 0.7719], ["Ti", 0.3605, 0.3324, 0.6648], ["O", 0.1778, 0.1768, 0.6922], ["O", 0.3433, 0.6029, 0.7833], ["O", 0.7997, 0.1666, 0.9604], ["O", 0.0931, 0.5987, 0.7123], ["O", 0.3115, 0.7673, 0.6916], ["O", 0.5407, 0.3722, 0.7952], ["Ti", 0.7688, 0.9169, 0.788], ["O", 0.5192, 0.8803, 0.913], ["Ti", 0.4364, 0.7075, 0.755], ["Ti", 0.0312, 0.2025, 0.6717], ["Ti", 0.3898, 0.0559, 0.9345], ["O", 0.7469, 0.5293, 0.7524], ["O", 0.4223, 0.0944, 0.7698], ["O", 0.519, 0.5046, 0.9622], ["O", 0.7983, 0.7651, 0.7723], ["Ti", 0.3654, 0.479, 0.9411], ["O", 0.3962, 0.5828, 0.9092], ["O", 0.8243, 0.2944, 0.908], ["Ti", 0.4459, 0.4962, 0.7163], ["Ti", 0.2023, 0.7943, 0.722], ["O", 0.0058, 0.5171, 0.6481], ["O", 0.5587, 0.6276, 0.7461], ["O", 0.3262, 0.4624, 0.6841], ["Ti", 0.7679, 0.9212, 0.8684], ["O", 0.3661, 0.3394, 0.739], ["O", 0.0236, 0.7405, 0.7424], ["O", 0.4984, 0.4314, 0.8627], ["O", 0.6698, 0.8638, 0.9609], ["Ti", 0.0498, 0.218, 0.7823], ["Ti", 0.2248, 0.5649, 0.6894], ["Be", 0.1349, 0.7905, 0.9348], ["Ti", 0.4629, 0.9627, 0.7825], ["O", 0.4953, 0.3732, 0.6922], ["O", 0.1817, 0.3015, 0.6437], ["O", 0.3216, 0.5429, 0.8384], ["O", 0.5199, 0.0343, 0.9582], ["O", 0.3248, 0.1557, 0.6471], ["O", 0.1619, 0.8674, 0.8625], ["O", 0.8313, 0.3277, 0.8244], ["Ti", 0.7438, 0.8849, 0.6877], ["O", 0.7142, 0.3713, 0.6512], ["O", 0.0651, 0.2378, 0.7435], ["O", 0.3306, 0.6355, 0.9578], ["O", 0.9704, 0.4657, 0.9602], ["O", 0.6043, 0.6272, 0.8151], ["O", 0.8352, 0.5634, 0.809], ["Ti", 0.498, 0.3482, 0.8972], ["O", 0.084, 0.8519, 0.7999], ["O", 0.7408, 0.9234, 0.8254], ["O", 0.0201, 0.0138, 0.6493], ["O", 0.6404, 0.4753, 0.9158], ["Ti", 0.5113, 0.5891, 0.8478], ["O", 0.6747, 0.3612, 0.9616], ["Ti", 0.6905, 0.551, 0.7901], ["O", 0.8735, 0.0676, 0.6894], ["Ti", 0.3806, 0.21, 0.7912], ["O", 0.8443, 0.8522, 0.7175], ["O", 0.0573, 0.3838, 0.8728], ["O", 0.205, 0.3333, 0.9611], ["Ti", 0.1555, 0.1607, 0.9362], ["O", 0.5076, 0.4669, 0.6433], ["O", 0.3387, 0.8571, 0.8099], ["Ti", 0.9082, 0.5211, 0.7316], ["Ti", 0.743, 0.6733, 0.7285], ["O", 0.3231, 0.136, 0.9604], ["O", 0.0746, 0.7713, 0.9648], ["O", 0.5883, 0.8746, 0.7011], ["Ti", 0.1713, 0.9977, 0.6663], ["O", 0.3305, 0.5869, 0.7239], ["O", 0.9224, 0.908, 0.872], ["O", 0.7962, 0.6406, 0.9613], ["O", 0.0618, 0.3724, 0.6855], ["Be", 0.66, 0.502, 0.9492], ["Ti", 0.1779, 0.5533, 0.8589], ["Ti", 0.226, 0.9154, 0.8253], ["O", 0.8397, 0.1289, 0.7872], ["Be", 0.9351, 0.7169, 0.947], ["O", 0.8121, 0.5861, 0.7014], ["Ti", 0.7642, 0.1434, 0.8212], ["Ti", 0.6691, 0.9856, 0.9371], ["O", 0.8361, 0.122, 0.858], ["O", 0.4893, 0.9775, 0.6476], ["O", 0.4853, 0.1735, 0.9059], ["O", 0.0974, 0.6003, 0.8305], ["O", 0.1621, 0.8642, 0.6448], ["O", 0.0516, 0.196, 0.9116], ["O", 0.7939, 0.6565, 0.6462]]}, "definitions": "The barrier for holes is the channel's valence edge less the insulator's, and that for electrons is the insulator's conduction edge less the channel's. By our own rule, the glass's valence edge passes over one filled level for every 20 anions, which in oxides usually puts it 0.2 to 0.7 eV under the highest, and with nitrogen can put it further. Its conduction edge passes over up to as many empty levels that are spread over fewer than ten atoms.", "run_times": ["r²SCAN and HSE06 on the channel's crystal (4 atoms): 11 s on 16 vCPUs (Intel Xeon).", "melt, quench and vibrations of the glass with PET-MAD, 6 runs (107 atoms): 1,165 to 1,491 s each on 4 vCPUs (Intel Xeon).", "r²SCAN relaxation of the glass in the DFT code, 6 runs (107 atoms): 322 to 724 s each on 16 vCPUs (Intel Xeon).", "levels of the glass in the DFT code, once with HSE06 and twice with dielectric-dependent PBE0, 6 runs (107 atoms): 495 to 967 s each on 16 vCPUs (Intel Xeon).", "melt and quench of the insulator on the channel with PET-MAD, 10 runs (290 atoms): 1,353 to 1,752 s each on 16 vCPUs (AMD EPYC).", "r²SCAN relaxation of the stack in the DFT code, 10 runs (380 atoms): 423 to 1,025 s each on 16 vCPUs (Intel Xeon)."]}